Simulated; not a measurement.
{"formula": "BiMgGa2O6", "space_group": "C2/c", "property": "band gap and magnetic moments under pressure", "method": {"name": "r²SCAN, from cells of slightly less and more volume with the shape and atoms relaxed, at 0 K", "program": "dft", "known_error": "In our tests of r²SCAN on nine mostly stiff crystals without moments, the gap's dE/d ln V was on average 1.0 eV from the measured one and its dE/dP 7 meV per GPa, though a soft crystal's error per GPa can be many times that, and those tests say nothing of a magnet's slopes."}, "notes": ["The slopes leave out spin–orbit coupling, which can change them.", "The remaining notes are on the crystal's structure and ground state.", "r²SCAN can choose the wrong magnetic order, or give one to a crystal that really has none."], "caution": "Some of these results are doubtful; see the notes after them.", "structure": {"cell": {"a": 9.821, "b": 9.445, "c": 5.472, "beta": 99.78}, "sites": [["Bi", "4e", 0, 0.1087, 0.25], ["Mg", "4e", 0, 0.7083, 0.25], ["Ga", "8f", 0.1871, 0.4152, 0.3042], ["O", "8f", 0.1122, 0.2688, 0.1029], ["O", "8f", 0.1187, 0.1012, 0.6383], ["O", "8f", 0.1396, 0.4241, 0.6166]], "relaxed_in": "r²SCAN", "starting_structure": "a calculated one from the Alexandria database"}, "values": {"gap_slope_with_pressure_meV_per_GPa": -6.1, "gap_slope_with_log_volume_eV": 0.72, "least_direct_gap_slope_with_log_volume_eV": 0.37, "log_moment_slope_with_log_volume": 0.22, "hydrostatic_bulk_modulus_GPa": 118}, "ground_state": {"method": "r²SCAN", "program": "dft", "energy_above_hull_meV_per_atom": 118, "band_gap_eV": 0.17, "band_gap_with_spin_orbit_eV": 0.17, "magnetic_order": "antiferromagnetic"}, "notes_on_the_results": {"notes": ["With 1% less and more volume (steps of 0.01 in ln V), and the shape and atoms relaxed, in the same magnetic order, the pressure changes by +1.21 and −1.15 GPa, which is a bulk modulus of 118 GPa. Each 1% of volume changes a by 0.46%, b by 0.40% and c by 0.17%, and the angles too.", "The r²SCAN gap changes by −7 meV when squeezed and by +7 meV when stretched, so dE/d ln V is 0.72 eV and dE/dP is −6.1 meV per GPa.", "The least direct gap changes by −4 meV when squeezed and by +4 meV when stretched, so its dE/d ln V is 0.37 eV and its dE/dP is −3.1 meV per GPa.", "The integral of the spin density's size, which is 0.10 μB per atom, changes by −0.21% when squeezed and by +0.22% when stretched, so d ln m/d ln V is 0.22.", "A slope of under 1 eV in the volume is within the method's error, so even its sign is unsure.", "The remaining notes are on the crystal's structure and ground state.", "The ground state's band edges weren't searched for again with spin–orbit coupling, so its gap with that may be too wide.", "In r²SCAN, a gap as narrow as this crystal's is often half the real one, or less.", "By the formula's charges, its Bi has a partly filled s shell, so in the real crystal those ions may split into two valences, and have no moments. In our tests the lowest forms of BaBiO₃, SrBiO₃ and BiO₂ had two Bi sites and no moments."]}, "run_times": {"this_property": ["r²SCAN relaxation in a fixed cell, 7 runs (40 atoms, 72 k-points, spin-polarised): from 38 s (3 steps) to 1.7 min (6 steps) on 16 vCPUs (Intel Xeon), summing to 8.7 min.", "r²SCAN single point with band energies, 3 runs (40 atoms, 72 k-points, spin-polarised): from 1.9 min (bands at 104 k-points) to 2.3 min (bands at 116 k-points) on 16 vCPUs (Intel Xeon), summing to 6.1 min.", "Together these used 4.0 vCPU-hours."]}}